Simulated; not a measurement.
{"formula": "ZnCo2S4", "space_group": "Fd-3m", "property": "elastic stiffness", "method": {"name": "r²SCAN, from the stresses under strains of about 1% with the atoms relaxed, at 0 K", "program": "dft", "known_error": "In our tests of r²SCAN on semiconductors and insulators without moments, the bulk modulus was typically 6% from the measured one (167 crystals), and the shear modulus 4%, mostly too high (57)."}, "notes": ["The constants are the independent ones, in Voigt's notation.", "The first three moduli are a polycrystal's, as Hill's means of Reuss's and Voigt's bounds, and they give the sound speeds and the Debye temperature. The hydrostatic bulk modulus is a single crystal's, in the limit of zero pressure. The minimum conductivity is Cahill's estimate of what vibrations alone would carry in the same solid fully disordered, at high temperature, and isn't the crystal's.", "An elastically stable crystal can still have unstable vibrations."], "structure": {"origin_choice": 2, "cell": {"a": 9.582}, "sites": [["Zn", "8a", 0.125, 0.125, 0.125], ["Co", "16d", 0.5, 0.5, 0.5], ["S", "32e", 0.2647, 0.2647, 0.2647]], "relaxed_in": "r²SCAN", "starting_structure": "a calculated one from the Materials Project"}, "values": {"bulk_modulus_GPa": 117, "shear_modulus_GPa": 62.9, "young_modulus_GPa": 160, "poisson_ratio": 0.27, "elastically_stable": true, "elastic_constants_GPa": {"C11": 183, "C12": 84.0, "C44": 74.1}, "density_g_per_cm3": 4.7, "hydrostatic_bulk_modulus_GPa": 117, "bulk_modulus_bounds_GPa": [117, 117], "shear_modulus_bounds_GPa": [61.6, 64.2], "universal_anisotropy_index": 0.21, "bulk_over_shear_modulus": 1.86, "young_moduli_along_x_y_z_GPa": [130, 130, 130], "linear_compressibilities_along_x_y_z_per_TPa": [2.85, 2.85, 2.85], "longitudinal_sound_speed_km_per_s": 6.53, "transverse_sound_speed_km_per_s": 3.66, "mean_sound_speed_km_per_s": 4.07, "debye_temperature_K": 484, "minimum_lattice_thermal_conductivity_W_per_m_K": 1.2}, "ground_state": {"method": "r²SCAN", "program": "dft", "energy_above_hull_meV_per_atom": 5, "magnetic_order": "none"}, "notes_on_the_results": {"notes": ["The remaining notes are on the crystal's structure and ground state.", "At its size, the gap in r²SCAN is typically 20 to 40% too narrow, by our tests, and can be under half the real one."]}, "run_times": {"this_property": ["r²SCAN relaxation in a fixed cell for the elastic constants, 3 runs (14 atoms, 5×5×5 k-mesh): from 7 s (1 step) to 34 s (3 steps) on 4 vCPUs (Intel Xeon), summing to 66 s."]}}